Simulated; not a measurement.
{"compound": "W(C3H5N)(MeCN)Cl4", "formula": "C5H8Cl4N2W", "g_per_mol": 421.8, "ligands_with_charges_guessed_from_their_bond_lengths": {"C3H5N": "C=CC[N-2], bound by 1 N", "MeCN": "CC#N, bound by 1 N", "Cl": "[Cl-], bound by 1 Cl"}, "crystal": "The start is a measured structure (at 173 K, Omar J. Bchir et al., 2005, doi:10.1021/ja043799d; COD 4111717). Some of its sites were disordered, and only one of each was kept. As it's used here, it's in P2_1 and is made of molecules, with 2 C5H8Cl4N2W in a primitive cell.", "method": "Plane-wave PAW DFT in VASP 6.6.1, at 520 eV, without spin–orbit coupling. rev-vdW-DF2 relaxed the crystal, with its cell and in its starting symmetry unless a mode at Γ proved clearly unstable, and the free molecule. r²SCAN-D4, r²SCAN+rVV10 and, in all but the dearest crystals, PBE0-D4 are single points on those structures. The compound is taken to stay this crystal and to evaporate whole: melting, other crystal forms, the loss of a ligand and decomposition weren't calculated, so a value doesn't show that it can be sublimed. Each molecule is in a cube that keeps it over 9 Å from its images, with a dipole correction. The crystal's k-mesh is 3×2×2 for its energies, in a primitive cell of 6.1×7.4×12.1 Å. PBE0's exact exchange is cut off at 7 Å in both phases. No larger or smaller molecule was tried in the vapour. Every method shares rev-vdW-DF2's harmonic vibrations. The crystal has no thermal expansion or disorder, which overstates the entropy of sublimation and the pressure. The gas is ideal, with one conformer and any mirror image. Above its melting point the real pressure is the liquid's, which is lower. The vibrations come from finite differences, of 0.007 Å in the gas and 0.015 Å in the crystal, in a cell of 160 atoms at one k-point, with Phonopy and no dipole–dipole correction. Imaginary modes count as real, and none as under 8 cm⁻¹. By our own approximation, each group that can turn has a weak further spring, so that its entropy tends to a free rotor's and doesn't grow without limit.", "known_errors": ["In a check against measurements, rev-vdW-DF2 met our marks for enthalpies and temperatures, but missed our mark for changes between like compounds. They're mostly halides, carbonyls, cyclopentadienyls and β-diketonates, with no amide or alkoxide. Some vibrations, single points and gases' shapes were redone after its first scores.", "On 69 measured crystals the enthalpy's mean error was 13% in rev-vdW-DF2, 13% in r²SCAN-D4, 19% in r²SCAN+rVV10 and 11% in PBE0-D4, with biases of +8%, +3%, +17% and +3%. Part of that is the measurements', as two of one compound differ by 13% on average, in the 39 that have several. In rev-vdW-DF2 the change between 92 like pairs was off by 14 kJ/mol (81% of its mean size), with the right sign in 40 of the 53 changes of 10 kJ/mol or more.", "On 29, the kelvins at which a measured pressure is reached were off by 8%, 12%, 8% and 12%, in that order of methods, and the pressures by a mean 1.0, 1.6, 1.0 and 1.7 powers of ten. For the 16 metal-organics, hypothetical packings included, log10 of the calculated pressure over the measured one averaged +1.2, +1.9, +0.1 and +2.4, and 9 M(acac)3's entropies of sublimation were 12 to 20% too high, which r²SCAN+rVV10's high enthalpies offset.", "Hypothetical packings were off by 24% in 25 enthalpies and 15% in 6 temperatures, in rev-vdW-DF2. The worst temperature, ZrBr4's, was off by -44%.", "A second DFT program, our DFT code, repeated 44 early crystals' static energies on the same structures. It differed by a mean 1.5% in r²SCAN+rVV10, but was always lower in rev-vdW-DF2: by 4 to 7% for compounds with carbon, and by up to 18% for halides.", "In small crystals, 680 eV (six tested) or finer grids (five) moved the static energies by 0.6% at most. Another 3 Å on the least vacuum and the mesh's least repeat (eleven) moved them by up to 0.3%, or 2% in SbI3. A larger cell for the vibrations moved six crystals' entropies by up to 1.6%, and their lowest optical modes by up to 7%, but in 39 whose first cell had forces of over 0.04 eV/Å it moved the entropy by up to 6%, and in 17 of those a low mode by 10 to 58%. ", "For a random 30 early molecules of over 35 atoms, a longer search of the gas's shapes, from another seed, gained at most 0.6 kJ/mol (0.3% of the static energy). "], "spin": {"net_unpaired_electrons": "0", "about": "The lowest that was found in r²SCAN, for the molecule in its starting shape. It's held in both phases, with the crystal's molecules parallel.", "others_in_kJ_per_mol_above_it": {"2": 227}}, "sublimation": [{"change": "W(C3H5N)(MeCN)Cl4, crystal → W(C3H5N)(MeCN)Cl4, gas", "static_energy_kJ_per_mol": {"rev-vdW-DF2": 138.7, "r²SCAN-D4": 131.4, "r²SCAN+rVV10": 144.1, "PBE0-D4": 137.5, "range": "12.7 kJ/mol, 9% of their mean size"}, "enthalpy_at_298_K_kJ_per_mol": {"rev-vdW-DF2": 134.2, "r²SCAN-D4": 126.9, "r²SCAN+rVV10": 139.6, "PBE0-D4": 133.0, "range": "12.7 kJ/mol, 10% of their mean size"}, "entropy_at_298_K_and_1_bar_J_per_mol_K": 245, "zero_point_change_kJ_per_mol": -3.1}], "vapour_pressure_over_the_crystal": {"°C": [25, 125, 175, 225], "log10_Pa": {"r²SCAN-D4": [-4.4, 1.1, 2.9, 4.4], "r²SCAN+rVV10": [-6.7, -0.6, 1.5, 3.1], "PBE0-D4": [-5.5, 0.3, 2.2, 3.8]}, "K_at_which_it_is_133_Pa_(1_Torr)": {"rev-vdW-DF2": 449, "r²SCAN-D4": 424, "r²SCAN+rVV10": 468, "PBE0-D4": 445, "range": "44 K, 10% of their mean size"}}, "parts_of_the_first_static_energy_kJ_per_mol": {"parting_the_rigid_molecules_in_rev-vdW-DF2": 141.3, "their_relaxing_in_the_gas_in_rev-vdW-DF2": -2.6, "the_D4_term_of_r²SCAN-D4": 60.8, "the_D4_term_of_PBE0-D4": 114.7}, "in_rev-vdW-DF2": {"mean_bonds_Å": {"measured": {"W–Cl": 2.333, "W–N": 1.997}, "relaxed_crystal": {"W–Cl": 2.35, "W–N": 2.016}, "gas": {"W–Cl": 2.341, "W–N": 2.025}}, "crystal": {"density_g_per_cm3": 2.555, "short_contacts_between_molecules_Å": {"Cl···H": 2.66, "Cl···C": 3.42, "C···H": 2.87, "W···C": 4.39}, "lowest_optical_modes_at_Γ_cm-1": "20 34 38 39 49 56 58 60 76 82 87 92", "space_group": "P2_1", "hall_symbol": "P 2yb", "cell_Å_and_degrees": [6.108, 7.42, 12.127, 90.0, 94.032, 90.0], "fractional_sites": "W 0.3779 0.8559 0.2502; Cl 0.1165 0.6368 0.1910; Cl 0.5772 0.6312 0.3494; Cl 0.5762 0.0811 0.3494; Cl 0.1155 0.0742 0.1911; N 0.1755 0.8556 0.4031; N 0.5258 0.8561 0.1333; C 0.0633 0.8557 0.4764; C 0.2845 0.8560 0.9194; C 0.5030 0.8556 0.9304; C 0.9243 0.8561 0.5675; C 0.6445 0.8560 0.0374; H 0.1829 0.8568 0.9901; H 0.2003 0.8556 0.8371; H 0.5979 0.8548 0.8572; H 0.9555 0.7349 0.6188; H 0.7506 0.8583 0.5359; H 0.9594 0.9756 0.6199; H 0.7534 0.9761 0.0408; H 0.7539 0.7363 0.0410"}, "gas": {"W(C3H5N)(MeCN)Cl4": {"search": "The learned potential OrbMol-v2 relaxed 32 shaken starts, with any groups turned, and no other isomer tried. DFT relaxed the shape that it has in the crystal's start, and the potential's lowest. They ended within 0.3 kJ/mol.", "ligand_atoms_at_bonding_distance": "W has 4 Cl and 2 N", "dipole_D": 4.09, "symmetry_within_0.3_Å_with_its_nearly_free_rotors_taken_as_round": {"symmetry_number": 1}, "structure_Å": "W 0.063 -0.085 -0.067; Cl -0.918 1.921 -0.771; Cl -1.564 -0.221 1.612; Cl 1.322 -1.687 1.085; Cl 1.969 0.469 -1.306; N 1.066 1.321 1.477; N -0.647 -1.162 -1.224; C 1.569 2.018 2.250; C -3.452 -1.142 -1.866; C -2.611 -1.995 -2.446; C 2.198 2.890 3.217; C -1.128 -2.086 -2.177; H -3.118 -0.416 -1.123; H -4.512 -1.147 -2.120; H -2.968 -2.717 -3.189; H 1.444 3.273 3.919; H 2.673 3.738 2.703; H 2.963 2.335 3.778; H -0.564 -1.936 -3.121; H -0.871 -3.108 -1.827"}}}, "doubts": ["Some of these results are doubtful; see the notes after them."], "notes_on_the_results": {"doubts": ["Free W(C3H5N)(MeCN)Cl4 has 2 modes under 15 cm⁻¹ in size. Unless it's only a group's turning, such a mode swings too far in the harmonic model, and each may overstate the pressure two to four times."]}, "run_times": ["r²SCAN single point on a molecule, to choose its spin, in VASP, 2 runs (20 atoms): 82 to 172 s each on 16 vCPUs (AMD EPYC).", "rev-vdW-DF2 relaxation of a crystal and its cell in VASP (40 atoms): 456 s on 16 vCPUs (AMD EPYC).", "rev-vdW-DF2 force constants of a crystal by finite differences in VASP, 3 runs (160 atoms): 4,639 to 8,115 s each on 16 vCPUs (AMD EPYC, Intel Xeon).", "phonons and free energies from the force constants, in Phonopy (40 atoms): 4 s on 4 vCPUs (Intel Xeon).", "single points on a crystal, up to r²SCAN+rVV10, in VASP (40 atoms): 159 s on 16 vCPUs (AMD EPYC).", "single points on a crystal, up to PBE0, in VASP (40 atoms): 996 s on 16 vCPUs (AMD EPYC).", "rev-vdW-DF2 single point on a molecule in its crystal's shape, in VASP (20 atoms): 151 s on 16 vCPUs (AMD EPYC).", "a search of a molecule's shapes, with the learned potential OrbMol-v2 (20 atoms): 49 s on 8 vCPUs (AMD EPYC).", "rev-vdW-DF2 relaxation of a molecule in VASP, 2 runs (20 atoms): 826 to 1,019 s each on 16 vCPUs (AMD EPYC).", "rev-vdW-DF2 force constants of a molecule by finite differences in VASP, 2 runs (20 atoms): 2,131 to 2,961 s each on 16 vCPUs (AMD EPYC, Intel Xeon).", "single points on a molecule, up to r²SCAN+rVV10, in VASP (20 atoms): 243 s on 16 vCPUs (Intel Xeon).", "single points on a molecule, up to PBE0, in VASP (20 atoms): 133 s on 16 vCPUs (AMD EPYC)."]}